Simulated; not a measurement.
{"formula": "K3SbS4", "space_group": "Cmc2_1", "property": "Bader charges", "method": {"name": "r²SCAN+rVV10, with Bader's analysis of the density", "program": "our DFT code", "known_error": "In our tests on over 100 crystals, our DFT code's and VASP's mean charges of an element differed by 0.01 e in the median, and by about 0.3 e at most, in perchlorates, where our DFT code's match a calculation with all the electrons."}, "notes": ["A Bader charge is not an oxidation state: in a salt it's usually smaller, and in an alloy it also counts how the atoms share the space.", "Our own script averages the atoms' charges, and gives any maximum of the density on a bond between two like atoms of a non-metal or metalloid to those atoms.", "The values leave out spin–orbit coupling.", "The remaining notes are on the crystal's structure and ground state.", "The gap in r²SCAN+rVV10 is typically 20 to 30% too narrow, by our tests."], "structure": {"cell": {"a": 10.585, "b": 11.229, "c": 7.64}, "sites": [["K", "4a", 0, 0.2026, 0], ["K", "8b", 0.2235, 0.4698, 0.0091], ["Sb", "4a", 0, 0.2552, 0.5009], ["S", "4a", 0, 0.07, 0.356], ["S", "4a", 0, 0.4106, 0.294], ["S", "8b", 0.1808, 0.2707, 0.6776]], "relaxed_in": "r²SCAN+rVV10", "starting_structure": "a measured one from the Crystallography Open Database"}, "values": {"mean_charges_e": {"K": 0.82, "Sb": 1.63, "S": -1.02}, "mean_basin_volumes_Å3": {"K": 21.5, "Sb": 18.7, "S": 36.0}}, "ground_state": {"method": "r²SCAN+rVV10", "program": "our DFT code", "energy_above_hull_meV_per_atom": 0, "magnetic_order": "none"}, "run_times": {"this_property": ["Our DFT code, r²SCAN+rVV10 single point with Bader charges (16 atoms, 96 k-points): 15 s on 16 vCPUs (AMD EPYC)."]}}